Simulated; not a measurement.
{"step": "cyclo[C(CC)CCCHCHCH]* → cyclo[CCCCHCHCH]* + C2*", "face": "Ru(10-15)", "about": "Part of a network of reactions for the thermal atomic layer deposition of Ru on itself. The slab was cut from the crystal at rev-vdW-DF2's lattice (a = 2.711, c = 4.276 Å), and is 7.2 Å thick, with its lowest 50% of atoms held. It has narrow (0001) terraces, between steps of both close-packed sorts. In rev-vdW-DF2's tests of this slab with Cl, CO and an adatom, a finer k-mesh than the energies' moved an energy of adsorption by up to 0.01 eV (0.6%), a wider cell (where the site was the same) by 0.01 eV (0.6%), and more held layers by 0.13 eV (7.0%), where the percentages are of those energies' mean size.", "method": "Plane-wave PAW DFT in our DFT code. rev-vdW-DF2 made the structures and vibrations, from starts that learned potentials proposed, and r²SCAN+rVV10, optB88-vdW and RPBE are single points on those structures. optB88-vdW is close kin to rev-vdW-DF2, so their agreement shows little, and RPBE has no dispersion, so it binds large fragments too weakly. A star marks what is adsorbed. Each fragment is alone in its cell on a clean face, where a film that grows is crowded and rough. Energies are electronic, with no zero-point energy unless they say so. The slab is Ru80, with its lowest 40 atoms held, in a cell of 1.35 nm² by 25 Å, with a dipole correction. Its k-mesh is 2×2 shifted for structures and 3×3 for energies, which are extrapolated from a Gaussian smearing of 0.2 eV. Each energy had a search for lower electronic states. rev-vdW-DF2's also tested for a magnet, and the other methods have spin only where it found one. Wavenumbers are with the slab held still, so by the reduced mass the stretch of a bond to one of its atoms is too low, by up to about half where that atom is much the lighter. Reactants and products are each at their lowest found, and apart, from runs that aren't among those timed here. Atoms count as bonded within 1.22 times the sum of their covalent radii plus 0.1 Å, and hollows of different stacking aren't told apart.", "search": "The learned potential PET-MAD began 18 scans and 40 guesses with the bonds half made, and refined the lowest, which it also tried at 24 other places. Another learned potential climbed from 32 copies of the lowest tops. DFT tried 4 of the lowest paths, and a lower one may exist. Moves between sites and conformers are taken to be faster than the step. One calculator jumped between all these structures, which is the likely cause of any warning on its trajectory's energy.", "known_errors": ["Against 15 barriers of small molecules on Ru, Rh, Ir and NiAl, derived from measurements (three are those of functionals that match molecular beams, one of them RPBE), the mean absolute error was 0.41 eV (46% of the mean size) in rev-vdW-DF2, 0.50 (55%) in r²SCAN+rVV10, 0.35 (39%) in optB88-vdW and 0.16 (18%) in RPBE. On average rev-vdW-DF2 put the 7 from the gas 0.56 eV (77%) too low, the 5 splittings on the surface 0.29 eV (31%) too low and the 3 recombinations 0.28 eV (22%) too high. In rev-vdW-DF2, 29 differences between them of over 0.2 eV (0.87 on average) were 58% off, and 86% had the right sign. So rev-vdW-DF2 missed our pass mark (0.2 eV and 25%, with differences under 50% off and 85% right in sign). RPBE met it. Trends between faces are barely tested. No measured case had a halogen, a precursor or a large ligand, or was on Mo or a silicide.", "A random 162 steps were searched again on PET-MAD alone, about three times as hard and from another seed. In rev-vdW-DF2 its top was over 0.1 eV lower (about 14% of a typical barrier) in 24, and that much higher in 11. Only 10 of the lower ones were converged saddles that lead to the products, and those were at most 0.5 eV lower.", "As a test of the program alone, VASP made r²SCAN+rVV10 single points on the same structures for 1099 steps of smaller fragments without spin. Its barriers differed from our DFT code's by a mean 0.004 eV (0.6% of their mean size), and by at most 0.03."], "outcome": "The top is a saddle that was converged on DFT's forces, with a negative curvature along its mode. DFT relaxations from its two sides gave the structures before and after it. Those could stop at 0.05 eV/Å, so either may be a shelf and no true minimum.", "top_above_the_reactants_eV": {"rev-vdW-DF2": 1.36, "r²SCAN+rVV10": 1.47, "optB88-vdW": 1.38, "RPBE": 1.32, "range": "0.15 eV, 11% of their mean size (0.11 eV without RPBE)"}, "reaction_energy_eV": {"rev-vdW-DF2": 0.11, "r²SCAN+rVV10": 0.07, "optB88-vdW": 0.1, "RPBE": -0.09, "range": "0.20 eV, of values near zero (0.04 eV without RPBE)", "signs": "differ, but only by RPBE's"}, "rates": {"about": "By transition-state theory, at kT/h over the highest in free energy of the top and the two sides, with no tunnelling, diffusion or count of equivalent paths. Where two fragments meet, a constant is per site, and is to be multiplied by both coverages. The adsorbate's atoms vibrate harmonically on a rigid slab, with imaginary modes and those under 50 cm⁻¹ raised to that, which understates the entropy of what is loosely bound.", "°C": [200, 300, 400], "forward": {"rev-vdW-DF2_zero_point_change_to_the_top_eV": -0.09, "rev-vdW-DF2_prefactor_over_the_top_at_300_°C_per_s": "2.2e+13", "log10_rate_constant_per_s": {"rev-vdW-DF2": [-0.3, 2.2, 3.9], "r²SCAN+rVV10": [-1.4, 1.2, 3.1], "optB88-vdW": [-0.5, 2.0, 3.7], "RPBE": [0.1, 2.5, 4.2], "range": [1.5, 1.3, 1.1], "range_without_RPBE": [1.1, 1.0, 0.8]}}, "backward": {"rev-vdW-DF2_zero_point_change_to_the_top_eV": -0.03, "rev-vdW-DF2_prefactor_over_the_top_at_300_°C_per_s": "2.7e+12", "log10_rate_constant_per_s": {"rev-vdW-DF2": [-0.6, 1.7, 3.3], "r²SCAN+rVV10": [-2.2, 0.4, 2.2], "optB88-vdW": [-0.9, 1.4, 3.1], "RPBE": [-2.3, 0.3, 2.1], "range": [1.7, 1.4, 1.2], "range_without_RPBE": [1.6, 1.3, 1.1]}}}, "in_rev-vdW-DF2": {"apart": {"cyclo[C(CC)CCCHCHCH]*": "C to 3 Ru; C to 2 Ru (×3); C to 1 Ru (×4)", "cyclo[CCCCHCHCH]*": "C to 3 Ru (×2); C to 2 Ru; C to 1 Ru", "C2*": "C to 3 Ru; C to 4 Ru"}, "along_the_path": {"before": {"eV_against_the_top_on_the_structures_mesh": -1.35, "parting_C2–C3_Å": 1.46, "bonded": "C to 3 Ru; C to 2 Ru (×3); C to 1 Ru (×4)"}, "top": {"eV_against_the_top_on_the_structures_mesh": 0.0, "parting_C2–C3_Å": 2.05, "bonded": "C to 3 Ru (×2); C to 1 Ru (×4); C to 2 Ru (×2)"}, "after": {"eV_against_the_top_on_the_structures_mesh": -1.07, "parting_C2–C3_Å": 3.06, "bonded": "C to 3 Ru (×2); C to 2 Ru (×3); C to 1 Ru (×3)"}}, "at_the_top": {"bonds_to_the_slab_Å": {"C1–Ru(s)": [1.98, 2.07, 2.19], "C2–Ru(s)": [1.99, 2.29, 2.48], "C3–Ru(s)": [2.15], "C4–Ru(s)": [2.1, 2.19], "C5–Ru(s)": [2.14, 2.16], "C6–Ru(s)": [2.38], "C8–Ru(s)": [2.26], "C10–Ru(s)": [2.36]}, "own_bonds_Å": {"C1–C2": 1.37, "C3–C4": 1.46, "C4–C5": 1.46, "C5–C6": 1.47, "C6–C8": 1.43, "C3–C10": 1.43, "C8–C10": 1.43}, "bader_charge_e": -1.7, "bader_charges_e": {"C1": -0.48, "C2": -0.36, "C3": -0.18, "C4": -0.3, "C5": -0.25, "C6": -0.12, "C8": -0.09, "C10": -0.09}, "work_function_eV": {"clean": 4.87, "with_it": 4.55}, "d_band_centre_of_the_bonded_atoms_when_clean_eV": -1.46, "largest_move_of_a_slab_atom_Å": 0.18, "wavenumbers_cm-1": "512i 114 180 251 268 288 320 329 386 406 438 443 544 563 591 605 759 805 847 865 911 941 984 1089 1156 1212 1278 1286 1369 1382 2953 3069 3084", "structure_Å": "C1 0.00 0.00 0.02; C2 1.13 0.54 0.57; C3 0.84 2.53 0.95; C4 -0.37 3.11 0.37; C5 -0.60 4.54 0.52; C6 0.39 5.30 1.29; H7 0.18 6.36 1.50; C8 1.38 4.65 2.10; H9 1.93 5.20 2.86; C10 1.60 3.25 1.94; H11 2.32 2.73 2.57; Ru(s) 0.28 1.48 -1.56; Ru(s) 0.56 -1.28 -1.50; Ru(s) -1.86 -0.14 -0.64; Ru(s) 2.56 1.76 -0.10; Ru(s) 2.80 -0.89 -0.08; Ru(s) -0.03 4.18 -1.51; Ru(s) -2.12 2.56 -0.66; Ru(s) -2.29 5.26 -0.61; Ru(s) 2.22 4.46 0.01"}}, "run_times": ["a search for a fragment's poses with the learned potential PET-MAD (91 atoms): 1,145 s on 16 vCPUs (Intel Xeon).", "a search for a step's saddles with the learned potential PET-MAD (91 atoms): 831 s on 16 vCPUs (AMD EPYC).", "rev-vdW-DF2 search for a saddle and its ends in our DFT code, with the learned potential PET-MAD choosing the steps, 2 runs (91 atoms): 2,205 to 3,050 s each on 16 vCPUs (Intel Xeon).", "rev-vdW-DF2 relaxation of a slab in our DFT code (80 atoms): 45 s on 16 vCPUs (AMD EPYC).", "rev-vdW-DF2 single point on a slab in our DFT code, with a search for lower electronic states, 3 runs (80 to 91 atoms): 31 to 407 s each on 16 vCPUs (AMD EPYC).", "r²SCAN+rVV10 single point on a slab in our DFT code, with a search for lower electronic states, 2 runs (80 to 91 atoms): 170 to 531 s each on 16 vCPUs (AMD EPYC, Intel Xeon).", "optB88-vdW single point on a slab in our DFT code, with a search for lower electronic states, 2 runs (80 to 91 atoms): 45 to 103 s each on 16 vCPUs (AMD EPYC).", "RPBE single point on a slab in our DFT code, with a search for lower electronic states, 2 runs (80 to 91 atoms): 39 to 54 s each on 16 vCPUs (AMD EPYC).", "searches for saddles and their ends with a learned potential, and not DFT (91 atoms): 39 s on one shared H100.", "rev-vdW-DF2 force constants of an adsorbate by finite differences in our DFT code, 2 runs (91 atoms): 686 to 1,098 s each on 16 vCPUs (AMD EPYC, Intel Xeon)."]}